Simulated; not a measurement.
{"property": "how strain changes a hop's barrier", "host": "zinc-blende BN", "formula": "BN", "defect": "an interstitial Sb", "symbol": "Sb_i", "method": "Plane-wave PAW DFT, in a supercell of 256 sites with one k-point away from Γ, Gaussian smearing of 0.01 eV and no symmetry, at 0 K and without vibrations, dispersion or spin–orbit coupling. The starts are the lowest form and the highest saddle of the lowest path for long-range travel that a search with elastic bands had found in r²SCAN, without strain and with an older build. r²SCAN relaxed the atoms to 0.005 eV/Å without strain, and to 0.01 at each strain of the series. The saddle, to twice those forces, came from a minimum-mode search that tested its curvature and order once but not its ends, and was mostly followed by relaxations across that mode and our own Newton steps along it. HSE06 and PBEsol each moved the atoms again, without strain. Each method has its own lattice and elastic constants, and its cutoff's middle is 570 eV in r²SCAN, 510 eV in HSE06 and 510 eV in PBEsol. Each relaxed cell was searched for lower electronic states. A strained one starts from the unstrained structure and magnetic order, so another form may come lower under strain. Dipoles come from the stress less the perfect supercell's, averaged over the defect's own symmetry. Charged formation energies have Kumagai and Oba's correction, with r²SCAN's static permittivity and its slope in the strain. Their dipoles take the band edge's own slope, in place of the program's estimated offset. A barrier is a plain difference of energies.", "known_error": "This kind missed its check against measurements. The main methods missed five measured migration volumes, all small, by 93% of their mean size on average. Only one was in a host with a gap, germanium, where r²SCAN has the right sign but over twice the size. No saddle's anisotropy was checked. A migration volume can depend on the supercell's size, mostly in oxides and Ge. In r²SCAN a larger supercell changed 13 of 77 migration volumes by over 10% and 0.5 Å³, with a median of 19% among those. Ten of them were among the 32 in oxides, and two among the five in Ge.", "definitions": "Strain and stress are positive in tension. The conventional cell's a lies along x and its b in the plane of x and y, and tensors are listed as xx, yy, zz, yz, xz and xy. The elastic dipole is minus the formation energy's slope in the strain, with the atoms' chemical potentials fixed. The relaxation volume is that energy's slope in the pressure, where 1 Å³ is 6.24 meV/GPa. It's the crystal's change of volume at a fixed number of sites. An atom's listed neighbours are only its nearest, and may leave out bonds that are over about a tenth longer. A charged defect's values depend on where its electrons go, and have the Fermi level tied to the valence band's top unless they name the conduction band. Where a strain splits either edge, dipoles and slopes take its mean. The barrier is the saddle's energy over the lowest form's, which needn't lie beside it, and leaves out the defect's formation. The migration dipole is the saddle's less the mean over the lowest form's orientations, and a positive migration volume means that pressure raises the barrier. Under biaxial strain the crystal is a film on the named plane with a free face, and under uniaxial stress a bar along the named direction with free sides, both by linear elasticity. Slopes are for the printed orientation under each equivalent plane or direction. The series takes at each sign the one that lowers the energy most, as if the defect could turn, and does so for the form and the saddle separately, so it gives the easiest copy of this hop, which needn't be enough for long-range travel. The barrier's slopes hold only while a strain splits the lowest form's orientations by less than kT.", "notes": ["In its lowest form the added Sb has taken a site of B, and the lattice nearby has made room for the B that it ousted.", "Another saddle on the path lay within 0.15 eV of this one, and could become the highest under strain.", "This charge needn't be the stable one at a given Fermi level.", "The series changes the barrier by more than the margin at which the search met another form and another path's top. No such rival was strained, so at the larger strains this needn't be the barrier to travel."], "host_crystal": {"space_group": "F-43m", "a_b_c_Å": {"r²SCAN": [3.61, 3.61, 3.61], "HSE06": [3.596, 3.596, 3.596], "PBEsol": [3.606, 3.606, 3.606]}, "volume_per_atom_Å3": {"r²SCAN": 5.88, "HSE06": 5.81, "PBEsol": 5.86}, "bulk_modulus_GPa": {"r²SCAN": 390, "HSE06": 404, "PBEsol": 386}, "elastic_constants_in_r²SCAN_GPa": {"C11": 823, "C12": 174, "C44": 467}, "band_gap_eV": {"r²SCAN": 5.0, "HSE06": 5.8, "PBEsol": 4.29}, "gap_under_pressure_meV_per_GPa": {"r²SCAN": 3.3, "HSE06": 3.3, "PBEsol": 2.7}}, "lowest_form": {"charge": -1, "net_spin_μB": 0, "structure_in_r²SCAN": {"point_group_within_0.04_Å": "1", "in_words": "One Sb has 4 N at 1.92 to 2.01 Å, 1 B at 2.06 Å and 1 B at 2.45 Å, and lies 0.35 Å from a site of B, which in the perfect crystal has 4 neighbours at a mean 1.56 Å. One B has 2 N at 1.48 to 1.51 Å, 1 B at 1.50 Å and 1 Sb at 2.06 Å, and lies 0.69 Å from a site of B, which in the perfect crystal has 4 neighbours at a mean 1.56 Å. One B lies between the sites, with 2 N at 1.47 to 1.50 Å, 1 B at 1.50 Å and 1 B at 1.68 Å. The host's other largest moves are B by 0.68 Å, N by 0.68 Å, N by 0.35 Å and N by 0.34 Å.", "nearest_atoms_Å": ["Sb -0.94 0.07 -1.07", "B 0.48 0.67 0.29", "B 0.45 -0.74 0.78", "N 1.66 -1.14 1.51", "N 1.62 1.17 -0.51", "N -0.19 -1.55 -0.31", "N -0.34 1.23 1.44", "B -0.74 -0.28 1.88", "N -0.12 1.13 -2.45", "N -2.31 1.12 -0.24", "N -2.15 -0.98 -2.28"]}, "elastic_dipole_eV": {"r²SCAN": [59.2, 98.7, 60.0, -6.2, -8.9, -10.1], "HSE06": [59.6, 98.8, 60.5, -6.4, -8.8, -10.3], "PBEsol": [57.2, 93.8, 57.9, -6.0, -8.2, -9.5]}, "relaxation_volume_Å3": {"r²SCAN": 29.8, "HSE06": 28.9, "PBEsol": 28.9}, "relaxation_volume_with_the_Fermi_level_at_the_conduction_band_Å3": {"r²SCAN": 29.3, "HSE06": 28.4, "PBEsol": 28.5}}, "saddle": {"charge": -1, "net_spin_μB": 0, "structure_in_r²SCAN": {"point_group_within_0.04_Å": "1", "in_words": "One Sb has 4 B at 1.85 to 2.05 Å, and lies 0.25 Å from a site of N, which in the perfect crystal has 4 neighbours at a mean 1.56 Å. One B lies between the sites, with 1 N at 1.29 Å, 1 N at 1.45 Å, 1 B at 1.75 Å and 1 Sb at 1.85 Å. One N has 3 B at 1.29 to 1.52 Å, and lies 0.53 Å from a site of N, which in the perfect crystal has 4 neighbours at a mean 1.56 Å. A site of B, which in the perfect crystal has 4 neighbours at a mean 1.56 Å, is empty, with 1 Sb at 1.36 Å, 2 N at 1.72 to 1.73 Å and 1 N at 2.03 Å from its middle. In all, the count of empty sites is 1, and that of guests and atoms off their own sites 5. The host's other largest moves are B by 0.42 Å, B by 0.41 Å, B by 0.40 Å and B by 0.31 Å.", "nearest_atoms_Å": ["Sb 0.67 -0.70 -1.31", "B -0.48 -0.08 0.00", "N -1.37 -0.43 0.86", "N 0.02 1.20 0.45", "N 1.33 1.39 0.47", "B -2.11 -1.46 1.46", "B 2.03 0.52 -0.38", "B -0.43 0.46 1.66", "N -1.14 -2.35 -1.49", "N 0.87 -2.35 0.52", "B 1.86 -1.65 -2.48", "B -0.33 0.62 -2.46"]}, "Bader_charges_and_volumes_in_r²SCAN": "Sb +0.85 e and 12.9 Å³; B +1.35 e and 3.3 Å³; N -2.29 e and 9.7 Å³", "elastic_dipole_eV": {"r²SCAN": [102.5, 70.8, 86.4, 10.2, -0.2, -14.6], "HSE06": [102.1, 71.1, 87.6, 10.2, 0.7, -15.1], "PBEsol": [97.7, 67.9, 81.8, 10.3, -1.3, -13.5]}, "relaxation_volume_Å3": {"r²SCAN": 35.5, "HSE06": 34.5, "PBEsol": 34.2}, "relaxation_volume_with_the_Fermi_level_at_the_conduction_band_Å3": {"r²SCAN": 35.0, "HSE06": 33.9, "PBEsol": 33.8}}, "hop": {"largest_moves_between_its_ends": "B by (-0.6, 1.9, 0.3) Å", "barrier_eV": {"r²SCAN": 5.69, "HSE06": 5.7, "PBEsol": 5.43}, "migration_dipole_eV": {"r²SCAN": [29.9, -1.9, 13.7, 10.2, -0.2, -14.6], "HSE06": [29.1, -1.9, 14.6, 10.2, 0.7, -15.1], "PBEsol": [28.1, -1.7, 12.1, 10.3, -1.3, -13.5]}, "migration_volume_Å3": {"r²SCAN": 5.7, "HSE06": 5.5, "PBEsol": 5.3}, "slopes_of_the_barrier": {"meV_per_%_of_biaxial_strain": {"(0 0 1)": {"r²SCAN": -222, "HSE06": -208, "PBEsol": -208}, "(0 1 0)": {"r²SCAN": -443, "HSE06": -446, "PBEsol": -409}, "(1 0 0)": {"r²SCAN": 8, "HSE06": 1, "PBEsol": 26}}, "meV_per_%_of_strain_under_uniaxial_stress": {"[1 1 0]": {"r²SCAN": 34, "HSE06": 45, "PBEsol": 28}, "[1 -1 0]": {"r²SCAN": -257, "HSE06": -255, "PBEsol": -238}, "[1 0 -1]": {"r²SCAN": -225, "HSE06": -218, "PBEsol": -219}, "[0 1 1]": {"r²SCAN": -97, "HSE06": -101, "PBEsol": -89}, "[0 1 -1]": {"r²SCAN": 105, "HSE06": 102, "PBEsol": 115}, "[1 0 1]": {"r²SCAN": -222, "HSE06": -232, "PBEsol": -195}}}, "classical_rates_with_an_assumed_prefactor_of_1e13_per_s": {"at_400_°C": {"log10_of_hops_per_s": {"r²SCAN": -29.6, "HSE06": -29.7, "PBEsol": -27.6}, "factor_at_1_GPa_of_pressure": {"r²SCAN": 0.54, "HSE06": 0.55, "PBEsol": 0.56}, "range_of_the_methods_in_decades": 2.0}}}, "agreement_of_the_methods": "Each of the defect's volumes and slopes has 3 methods. Of the 14 that aren't close to zero, they agree on every sign, and their range is a median 7% of the largest size.", "series_in_r²SCAN": {"hydrostatic_pressure": {"volume_change_%": [-1.5, 0.0, 1.5], "pressure_GPa": [6.04, 0.0, -5.69], "lowest_form": {"mean_distance_from_Sb_to_its_4_nearest_N_Å": [1.938, 1.947, 1.956]}, "saddle": {"mean_distance_from_Sb_to_its_4_nearest_B_Å": [1.952, 1.959, 1.966]}, "barrier_eV": [5.903, 5.694, 5.487]}, "biaxial_strain_on_(0 0 1)_unless_another_is_named": {"strain_%": [-2.0, -1.0, 0.0, 1.0, 2.0], "stress_GPa": [-19.91, -9.59, 0.0, 8.9, 17.17], "volume_change_per_unit_strain": 1.58, "lowest_form": {"plane": ["(0 1 0)", "(0 1 0)", null, "(1 0 0)", "(1 0 0)"], "mean_distance_from_Sb_to_its_4_nearest_N_Å": [1.928, 1.938, 1.947, 1.956, 1.966]}, "saddle": {"plane": ["(1 0 0)", "(1 0 0)", null, "(0 1 0)", "(0 1 0)"], "mean_distance_from_Sb_to_its_4_nearest_B_Å": [1.95, 1.954, 1.959, 1.966, 1.974]}, "barrier_eV": [6.416, 6.056, 5.694, 5.442, 5.188]}, "uniaxial_stress_along_[1 1 0]_unless_another_is_named": {"strain_%": [-1.0, 0.0, 1.0], "stress_GPa": [-9.6, 0.0, 8.99], "volume_change_per_unit_strain": 0.79, "lowest_form": {"direction": ["[1 0 1]", null, "[1 -1 0]"], "mean_distance_from_Sb_to_its_4_nearest_N_Å": [1.943, 1.947, 1.952]}, "saddle": {"direction": ["[0 1 -1]", null, "[1 -1 0]"], "mean_distance_from_Sb_to_its_4_nearest_B_Å": [1.961, 1.959, 1.967]}, "barrier_eV": [5.861, 5.694, 5.627]}}, "run_times": ["r²SCAN relaxation and search for lower states of the perfect supercell, in the DFT code (256 atoms): 100 s on 8 vCPUs (AMD EPYC).", "r²SCAN relaxation and search for lower states, in the DFT code (257 atoms): 180 s on 8 vCPUs (AMD EPYC 9755).", "r²SCAN relaxations and searches for lower states under strain of the perfect supercell, in the DFT code, 6 runs (256 atoms): 153 to 431 s each on 8 vCPUs (AMD EPYC).", "r²SCAN relaxations and searches for lower states under strain, in the DFT code (257 atoms): 1,396 s on 8 vCPUs (AMD EPYC 9755).", "r²SCAN saddle search and search for lower states, in the DFT code (257 atoms): 1,146 s on 8 vCPUs (AMD EPYC 9755).", "r²SCAN saddle searches and searches for lower states under strain, in the DFT code (257 atoms): 4,268 s on 8 vCPUs (AMD EPYC 9755).", "HSE06 relaxation and search for lower states of the perfect supercell, in the DFT code (256 atoms): 29 s on one H200.", "HSE06 relaxation and search for lower states, in the DFT code (257 atoms): 29 s on one H100.", "HSE06 saddle search and search for lower states, in the DFT code (257 atoms): 41 s on one H100.", "PBEsol relaxation and search for lower states of the perfect supercell, in the DFT code (256 atoms): 63 s on 8 vCPUs (AMD EPYC).", "PBEsol relaxation and search for lower states, in the DFT code (257 atoms): 123 s on 8 vCPUs (AMD EPYC 9755).", "PBEsol saddle search and search for lower states, in the DFT code (257 atoms): 248 s on 8 vCPUs (AMD EPYC 9755)."]}